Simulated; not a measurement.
{"formula": "NiPdSi2", "space_group": "P2_1/m", "property": "lattice thermal conductivity", "of": {"temperature_K": 600}, "method": {"name": "the phonons' Boltzmann equation with three-phonon, four-phonon and isotope scattering but none by electrons, and wave-like tunnelling between branches, on forces from r²SCAN", "program": "The DFT code, phono3py 4.13 and FourPhonon 1.3, with our own scripts for the force constants", "known_error": "In our test on six metals, against the lattice's part in published calculations that have the electrons' scattering, three came within 15% and three were about 2 to 4 times too high, and four carbides and nitrides that we checked for their high values were 4 to 9 times too high."}, "notes": ["The conductivity is the ordered model's. Scattering by disorder is left out, so the disordered alloy's may be several times lower, above all where it mixes unlike masses.", "The conductivity is a mean over directions, for the perfect lattice as it is at 0 K, whether or not that survives to this temperature.", "The force constants were fitted to the forces in 178 randomly displaced supercells, without the long-range forces of Born charges, which need a gap.", "In r²SCAN the crystal has no gap, or one of under 0.1 eV. Heat that electrons carry, which is most of a good metal's, is left out, and so is their scattering of phonons. In our test, InAs, InSb and black phosphorus, whose calculated gaps are under 0.1 eV, came within 13% of their measured conductivities. Cu, TiC and θ-TaN came within 15% of the lattice's part in published calculations that have that scattering, but W was 4 times as high. Al was about 2 to 3.5 times as high as published even without it. TiN, HfN, TaC and NbC, which were checked for their high values, were 4 to 9 times as high as published lattice parts.", "The strongest bonds set the cubic forces' share, which says little of a loosely held atom.", "The carriers' medians are weighted by the heat that each mode carries, and that of the free path needn't be the product of the other two. These medians follow whichever modes still carry the heat, so more scattering can raise them.", "Branches are counted from the lowest at each wavevector.", "The phonons' mesh has 1,215 wavevectors, and a listed mode's share of the heat is that of all its equivalent wavevectors together. The modes nearest Γ also stand for the longer waves that the mesh misses, so their shares, and those of the lowest frequencies, depend on the mesh.", "Tunnelling between branches is in the conductivity, and is left out of the shares of the heat and of the medians. Tunnelling isn't calculated again for any figure in grains, with one isotope or without four-phonon scattering.", "The grains' walls are taken to scatter every phonon.", "The heat capacity and the diffusivity too are the vibrations' alone.", "The supercells' electrons are smeared by 0.2 eV, which weakens any anomaly that comes from the Fermi surface.", "Wavevectors q are in the reciprocal axes of the conventional cell."], "caution": "The crystal's structure or ground state is in some doubt; see the notes after the results.", "values": {"conductivity_W_per_m_K": 3.0, "conductivity_by_axis_W_per_m_K": {"a": 3.0, "b": 2.7, "c": 3.1}, "isotopically_pure_conductivity_W_per_m_K": 3.0, "conductivity_in_100_nm_grains_W_per_m_K": 2.3, "lattice_thermal_diffusivity_mm2_per_s": 0.99, "isochoric_heat_capacity_MJ_per_m3_K": 3.0, "heat_carriers": {"median_free_path_nm": 17, "median_speed_km_per_s": 3.1, "median_lifetime_ps": 4.6, "percent_of_heat_capacity_that_carries_half_the_heat": 0.7}, "frequency_below_which_heat_is_carried_cm-1": {"50%": 68, "90%": 153}, "percent_of_heat_by_frequency_cm-1": {"0 to 50": 32, "50 to 75": 24, "75 to 100": 19, "100 to 125": 9, "125 to 150": 5, "150 to 175": 5, "175 to 200": 1, "200 to 225": 1, "over 225": 4}, "percent_of_heat_by_branch": {"1": 26, "2": 23, "3": 32, "4": 4, "5": 2, "6": 1, "7 to 24": 12}, "modes_that_carry_the_most_heat": [{"branch": 3, "at": "q = (1/9, 0, 0)", "equivalent_wavevectors": 2, "frequency_cm-1": 43, "speed_km_per_s": 6.0, "lifetime_ps": 24, "percent_of_heat": 4.0}, {"branch": 3, "at": "q = (0, 1/15, 0)", "equivalent_wavevectors": 2, "frequency_cm-1": 37, "speed_km_per_s": 5.4, "lifetime_ps": 31, "percent_of_heat": 3.8}, {"branch": 3, "at": "q = (0, 0, 1/9)", "equivalent_wavevectors": 2, "frequency_cm-1": 38, "speed_km_per_s": 5.9, "lifetime_ps": 24, "percent_of_heat": 3.3}, {"branch": 3, "at": "q = (0, 1/15, 1/9)", "equivalent_wavevectors": 4, "frequency_cm-1": 55, "speed_km_per_s": 5.8, "lifetime_ps": 8.2, "percent_of_heat": 2.0}, {"branch": 3, "at": "q = (1/9, 1/15, 0)", "equivalent_wavevectors": 4, "frequency_cm-1": 60, "speed_km_per_s": 5.9, "lifetime_ps": 7.6, "percent_of_heat": 1.9}, {"branch": 2, "at": "q = (1/9, 0, 0)", "equivalent_wavevectors": 2, "frequency_cm-1": 28, "speed_km_per_s": 4.0, "lifetime_ps": 22, "percent_of_heat": 1.5}, {"branch": 2, "at": "q = (0, 0, 1/9)", "equivalent_wavevectors": 2, "frequency_cm-1": 26, "speed_km_per_s": 4.0, "lifetime_ps": 23, "percent_of_heat": 1.5}, {"branch": 3, "at": "q = (1/9, 0, −1/9)", "equivalent_wavevectors": 2, "frequency_cm-1": 61, "speed_km_per_s": 6.1, "lifetime_ps": 11, "percent_of_heat": 1.5}], "heat_capacity_weighted_anharmonic_linewidth_percent_of_frequency": 3.4, "cubic_forces_at_classical_thermal_displacements_percent_of_harmonic": 26, "four_phonon_percent_of_heat_carrying_phonons_scattering": 8, "tunnelling_percent_of_conductivity": 7}, "structure": {"cell": {"a": 5.359, "b": 3.41, "c": 5.86, "beta": 90.45}, "sites": [["Ni", "2e", 0.0071, 0.25, 0.3098], ["Pd", "2e", 0.5031, 0.25, 0.1958], ["Si", "2e", 0.1587, 0.25, 0.9208], ["Si", "2e", 0.704, 0.25, 0.578]], "relaxed_in": "r²SCAN", "starting_structure": "an ordered model of a disordered alloy, made by putting other elements into a structure from the Materials Project or the Crystallography Open Database and relaxing it with the learned potential PET-OMat"}, "ground_state": {"method": "r²SCAN", "program": "dft", "energy_above_hull_meV_per_atom": 38, "magnetic_order": "none"}, "notes_on_the_results": {"notes": ["The conductivity would be 9% higher without four-phonon scattering, and unchanged in the relaxation-time approximation.", "Our own correction for the longest sound waves, which phono3py's mesh samples poorly, gives 13% of the conductivity.", "A separate calculation of its harmonic spectrum, by frozen waves, found no imaginary mode at its own wavevectors.", "The remaining notes are on the crystal's structure and ground state.", "Another structure of this formula, one from the Materials Project in space group Pmc2_1, lies 9 meV per atom below the crystal."]}, "run_times": {"this_property": ["Drawing of randomly displaced supercells: 1 s on 4 vCPUs (AMD EPYC).", "r²SCAN single point, 182 runs: from 9 s (24 atoms, 48 k-points) to 75 s (40 atoms, 64 k-points) on 16 vCPUs, summing to 63 min.", "phono3py and FourPhonon, phonon Boltzmann transport with three-phonon scattering and randomly sampled four-phonon processes, after a fit of force constants to given forces (8 atoms, 1,215 three-phonon q-points): 6.7 min on 16 vCPUs (AMD EPYC).", "Together these used 18 vCPU-hours."]}}